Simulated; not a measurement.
{"formula": "As2S3", "space_group": "P-1", "property": "point defect", "of": {"defect": "As on S's site", "site": ["S", "2i", 0.4986, 0.1182, 0.7556]}, "method": {"name": "r²SCAN+rVV10 supercell at one k-point, searched from several starting structures in PBEsol, corrected for its size, and set against HSE06's band edges", "program": "VASP 6.6.1, with our DFT code for the band edges and the permittivity, and pydefect 0.10.1 for the correction", "known_error": "This sort of defect wasn't checked systematically, but donors' levels deeper than 0.1 eV were 0.4 eV from measured ones on average, and anion vacancies' 0.6 eV; formation energies were 0.5 eV off for Schottky and Frenkel pairs, nearly all in halides, and a like calculation of neutral oxygen vacancies was 0.8 eV off."}, "notes": ["The remaining notes are on the crystal's structure and ground state.", "A real form can lie above another if it is made at high pressure or temperature. DFT can also misrank two forms, as r²SCAN puts rutile above anatase, and hcp Co above bcc.", "The gap in r²SCAN+rVV10 is typically 20 to 30% too narrow, by our tests."], "caution": "Some of these results are doubtful; see the notes after them.", "values": {"host_band_gap_eV": 2.64, "stable_charges": [1, 0, -1], "transition_levels": [{"charges": "+1/0", "above_valence_band_eV": 0.76, "below_conduction_band_eV": 1.88}, {"charges": "0/-1", "above_valence_band_eV": 1.43, "below_conduction_band_eV": 1.21}], "formation_energy_with_fermi_level_at_valence_band_top_eV": {"+1": 0.38, "0": 1.14, "-1": 2.57}, "formation_energy_with_fermi_level_in_mid_gap_eV": 1.14, "growth_for_these_energies": {"favours_the_defect": "most", "chemical_potentials_from_elements_at_0_K_eV": {"As": -0.14, "S": -0.18}, "in_equilibrium_with": ["solid As₄S₄ from the Materials Project"]}, "opposite_growth": {"chemical_potentials_from_elements_at_0_K_eV": {"As": -0.42, "S": 0.0}, "in_equilibrium_with": ["elemental S"], "adds_to_formation_energy_eV": 0.45}, "unpaired_electrons": {"+1": 0, "0": 1, "-1": 0}, "capture_of_a_carrier": {"charge_before": -1, "captures": "hole", "zero_phonon_line_eV": 1.43, "relaxation_energy_eV": 0.47, "mean_phonon_energy_meV": 18, "huang_rhys_factor": 26.3, "classical_barrier_to_nonradiative_capture_eV": 0.48, "emission_peak_if_radiative_eV": 0.95, "emission_width_at_300_K_eV": 0.38}}, "structure": {"cell": {"a": 5.759, "b": 8.807, "c": 10.266, "alpha": 77.9, "beta": 76.19, "gamma": 89.85}, "sites": [["As", "2i", 0.0648, 0.1369, 0.3318], ["As", "2i", 0.1881, 0.8271, 0.1626], ["As", "2i", 0.3766, 0.6764, 0.8339], ["As", "2i", 0.3911, 0.3616, 0.6723], ["S", "2i", 0.0543, 0.2759, 0.6262], ["S", "2i", 0.0985, 0.0804, 0.1213], ["S", "2i", 0.2475, 0.4236, 0.881], ["S", "2i", 0.2427, 0.3802, 0.2523], ["S", "2i", 0.311, 0.7761, 0.6228], ["S", "2i", 0.4986, 0.1182, 0.7556]], "relaxed_in": "r²SCAN+rVV10", "starting_structure": "a measured one from the Crystallography Open Database"}, "ground_state": {"method": "r²SCAN+rVV10", "program": "our DFT code", "energy_above_hull_meV_per_atom": 6, "magnetic_order": "none"}, "notes_on_the_results": {"notes": ["Charges from +1 to −1 were calculated, in a supercell of 60 atoms whose images lie 10.5 Å apart. There, at one mean-value k-point, away from Γ, VASP relaxed ten defect structures with PBEsol, and then, with r²SCAN+rVV10, the best at each charge that the defect held. A relaxation stops, often at its first step in the second functional, once it is predicted to gain under 4 meV more in the first or 8 meV in the second, and that gain is counted. One that runs out of steps may have up to 50 meV left. The size correction (after Kumagai and Oba) uses a static permittivity of 5.6 to 9.5 by axis. Of three sites it is on the one that is lowest at a charge of −1, by 0.01 and 0.02 eV in PBEsol. Its other charges were started only there, and on another site its levels may differ. Of the six sites that S has, only three were calculated.", "Aligned by the mean electrostatic potential, HSE06's valence-band top lies 0.31 eV below r²SCAN+rVV10's, and its conduction-band bottom 0.30 eV above r²SCAN+rVV10's, whose gap is 2.03 eV with the supercell's settings. Unless it is said below, a deep level stays put while those edges move, so its depth changes by that edge's shift.", "At a charge of −1, it has 2 As at 2.40 to 2.48 Å, where S had 2 As at 2.27 Å, and lies 0.6 Å off the site. At a charge of 0, with one unpaired electron and 64% of the atoms' spin on one As, it has 2 As at 2.44 Å, where S had 2 As at 2.27 Å, and lies 0.3 Å off the site. At a charge of +1, it has 1 S at 2.35 Å and 2 As at 2.51 to 2.55 Å, where S had 2 As at 2.27 Å, and lies 0.7 Å off the site, and one S atom has moved 1.2 Å towards the defect's site.", "At a charge of −1 the defect can capture a hole from the valence-band top, which frees 1.43 eV. The atoms then move, by 5.9 amu^½ Å in mass-weighted distance, and give 0.47 eV to phonons, so the emission peaks at 0.95 eV. Of that relaxation, 0.05 eV is the correction for the cell's size, mostly for the ions' polarisation beyond it. The motion and its forces are only those within the cell. By the forces that set off that motion, the phonons' mean energy is 18 meV, and so the Huang–Rhys factor is 26. That makes the band 0.22 eV wide at half its height in the cold, and 0.38 eV at 300 K. The two states' parabolas cross 0.48 eV up, which is the classical barrier to capture without light. Any error in HSE06's gap passes into these energies. Stiff modes rule the phonons' mean energy, so the Huang–Rhys factor is a lower bound. In our tests in GaN, this method's emission peaks were 0.15 to 0.9 eV too low.", "With the Fermi level less than 0.07 eV below the conduction-band bottom its energy is below zero, so it would form until it had pushed the Fermi level back.", "Only the nearest neighbours are listed, so longer bonds may be left out. HSE06 often makes so wide a gap too narrow, by a few tenths of an eV or, in the widest, by over 2 eV, so levels may lie further from one edge or both than is given, and one just inside the true gap may be missed. The edges' error also passes into the formation energies of charged states, and of those with a shallow or localised carrier.", "The remaining notes are on the crystal's structure and ground state.", "The crystal lies 6 meV per atom above another structure of this formula, a measured one (COD 9008211) in space group P2_1/c."]}, "run_times": {"this_property": ["Our DFT code, r²SCAN single point (20 atoms, 24 k-points): 14 s on 4 vCPUs (AMD EPYC).", "Our DFT code, r²SCAN single point (20 atoms, 84 k-points): 11 s on 16 vCPUs (AMD EPYC).", "Our DFT code, r²SCAN single point with band energies, 4 runs (20 atoms): from 8 s (24 k-points, bands at 30 k-points) to 17 s (24 k-points, bands at 85 k-points) on 16 vCPUs (AMD EPYC), summing to 44 s.", "Our DFT code, HSE06 single point with band energies (20 atoms, 24 k-points, bands at 3 k-points): 2.2 min on 32 vCPUs (AMD EPYC).", "Our DFT code, r²SCAN DFPT Γ-point phonons, permittivity and Born charges with their ground state (20 atoms, 36 k-points, further k-points of its own for the field's response): 1.7 min on 16 vCPUs (AMD EPYC).", "pydefect, finite-size charge corrections, 10 runs: 2 s each on 4 vCPUs (Intel Xeon), summing to 20 s.", "Its runs, timed or not, include those on the perfect crystal, and any on an element, but not those behind its hull of competing phases."]}}